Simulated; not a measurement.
{"formula": "Gd4SiS3", "space_group": "I4/mmm", "property": "relaxed structure and formation energy", "method": {"name": "r²SCAN", "program": "dft", "known_error": "On compounds other than oxides and halides in our tests, it missed measured formation enthalpies by 0.06 eV per atom and volumes by 1.6% on average. Its competing phases and elements may have used any of our builds. Put on one zero, their energies agreed within 0.13 meV per atom in nine of ten, but about one magnetic run in fifty ended in another state."}, "notes": ["A learned potential took the relaxation's first steps, and DFT finished it. No distortion of lower symmetry was looked for, except any that an order of spins or orbitals brings, so the crystal may be unstable against one.", "The hull is built from a list of measured and predicted phases of these elements, in the same method. Most of those were relaxed by a learned potential and then loosely by DFT, which in a few left the potential's cell as it was.", "The states at the Fermi level are averaged over about 0.1 eV.", "A label such as Gd1 counts that element's sites, in the structure's order.", "Our list of phases has no other structure of this formula, so none was compared.", "r²SCAN can choose the wrong magnetic order in a metal."], "caution": "Some of these results are doubtful; see the notes after them.", "structure": {"cell": {"a": 5.673, "c": 11.387}, "sites": [["Gd", "4c", 0, 0.5, 0], ["Gd", "4e", 0, 0, 0.2484], ["Si", "2a", 0, 0, 0], ["S", "2b", 0, 0, 0.5], ["S", "4d", 0, 0.5, 0.25]], "relaxed_in": "r²SCAN", "before_relaxation": {"source": "a calculated one, made by putting other elements into a structure from the Materials Project or the Crystallography Open Database and relaxing it with the learned potential PET-OMat", "space_group": "I4/mmm", "cell": {"a": 5.688, "c": 11.409}, "sites": [["Gd", "4c", 0, 0.5, 0], ["Gd", "4e", 0, 0, 0.2491], ["Si", "2a", 0, 0, 0], ["S", "2b", 0, 0, 0.5], ["S", "4d", 0, 0.5, 0.25]]}}, "values": {"formation_energy_eV_per_atom": -1.956, "energy_above_hull_meV_per_atom": 0, "cohesive_energy_eV_per_atom": 5.66, "band_gap_eV": 0.0, "states_at_fermi_level_per_eV_per_atom": 0.37, "unenhanced_sommerfeld_coefficient_mJ_per_K2_per_mol_of_atoms": 0.87, "density_g_per_cm3": 6.83, "volume_Å3_per_atom": 22.91, "magnetic_order": "antiferromagnetic", "kind_of_order_is_decided_in_this_method": true, "net_moment_μB_per_formula_unit": 0.0, "dimensions_of_bonding": 3, "is_polar": false, "nearest_neighbours_Å": {"Gd–Si": 2.83, "Gd–S": 2.84}, "neighbours": {"Gd1": "2 Si at 2.84 Å and 4 S (2 at 2.84 and 2 at 2.85 Å)", "Gd2": "1 Si at 2.83 Å and 5 S (4 at 2.84 and 1 at 2.87 Å)", "Si": "6 Gd (2 at 2.83 and 4 at 2.84 Å) [octahedron]", "S1": "6 Gd (4 at 2.84 and 2 at 2.87 Å)", "S2": "6 Gd (4 at 2.84 and 2 at 2.85 Å)"}, "lowest_mixture_of_other_formulas": [{"formula": "Gd3SiS2", "space_group": "Immm", "share_of_atoms": 0.75, "formation_energy_eV_per_atom": -1.828, "structure_is_by_analogy": true}, {"formula": "GdS", "space_group": "Fm-3m", "share_of_atoms": 0.25, "formation_energy_eV_per_atom": -2.271, "structure_is_from": "the Materials Project"}], "energy_above_that_mixture_meV_per_atom": -17}, "notes_on_the_results": {"notes": ["Through its 4 S, Gd1 shares edges with 4 Gd, and corners with 12 Gd (Gd–S–Gd 90 to 180°). Through its 5 S, Gd2 shares edges with 8 Gd, and corners with 9 Gd (Gd–S–Gd 90 to 180°). That count leaves out Si.", "The formation energy is relative to ferromagnetic hcp Gd, diamond Si and orthorhombic S₈.", "The relaxed crystal is itself among the listed phases, one built by analogy with a form of Y₄SiS₃.", "In its magnetic order, a distortion strains the crystal by up to 0.4%, which is averaged out in the structure that is given."]}, "run_times": {"relaxation_and_ground_state": ["r²SCAN single point, 8 runs (8 atoms, spin-polarised): from 6 s (75 k-points) to 31 s (432 k-points) on 4 vCPUs, summing to 2.6 min.", "r²SCAN single point, 10 runs (16 atoms, spin-polarised): from 12 s (128 k-points, light settings) to 44 s (216 k-points) on 16 vCPUs (Intel Xeon), summing to 3.5 min.", "r²SCAN relaxation (8 atoms, 200 k-points, spin-polarised, 5 steps): 19 s on 4 vCPUs (AMD EPYC 9R45).", "r²SCAN relaxation (16 atoms, 216 k-points, spin-polarised, 4 steps): 63 s on 16 vCPUs (Intel Xeon).", "r²SCAN single point with band energies (16 atoms, 216 k-points, bands at 166 k-points, spin-polarised): 48 s on 16 vCPUs (AMD EPYC 9R45).", "Together these used 97 vCPU-minutes."]}}